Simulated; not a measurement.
{"formula": "BaCaCrF7", "space_group": "P2/c", "property": "infrared spectrum", "method": {"name": "r²SCAN+U (U = 1 eV on Cr), from the harmonic vibrations at Γ and the Born charges, with those charges from Berry phases, and with the electronic permittivity in HSE06", "program": "dft", "known_error": "In our tests of r²SCAN on 200 measured infrared and Raman lines of 41 crystals, half of the frequencies were within 1.6% and nine in ten within 7%, soft ones worst, but no intensity was compared with a measurement; none of those tests was on a magnet."}, "notes": ["In our tests HSE06's electronic permittivity was 5% below the measured one in MnO, and 7 to 25% below PBEsol+U's in four oxides.", "By symmetry, the optical modes are 29Ag + 31Bg, seen in Raman spectra alone; and 28Au + 29Bu, seen in infrared spectra alone.", "Only a few kinds of bond are examined in naming a mode's motion, so it may also stretch others.", "The lines are at their harmonic, transverse frequencies. Stability away from Γ wasn't calculated. Intensities are areas, averaged over directions and for a mole of the formula as it's written. A relative one has the largest as 100, and is null where symmetry forbids the line. Brackets give the direction of the field that is absorbed. Only the main shares of the kinetic energy are given.", "The remaining notes are on the crystal's structure and ground state.", "In our tests on five chlorides and bromides, the gap in r²SCAN with a U was up to 1.5 eV too narrow. We have tested no fluoride, whose gap may be several eV too narrow.", "r²SCAN+U can choose the wrong magnetic order, or give one to a crystal that really has none."], "caution": "Some of these results are doubtful; see the notes after them.", "structure": {"cell": {"a": 5.409, "b": 5.429, "c": 19.609, "beta": 103.84}, "sites": [["Ba", "4g", 0.1825, 0.2413, 0.4316], ["Ca", "2e", 0, 0.6746, 0.25], ["Ca", "2f", 0.5, 0.2062, 0.25], ["Cr", "4g", 0.3159, 0.2238, 0.6195], ["F", "4g", 0.0055, 0.2845, 0.9436], ["F", "4g", 0.1487, 0.0235, 0.6774], ["F", "4g", 0.2352, 0.3699, 0.3093], ["F", "4g", 0.2502, 0.4973, 0.675], ["F", "4g", 0.3417, 0.0563, 0.0632], ["F", "4g", 0.3733, 0.1307, 0.8155], ["F", "4g", 0.4683, 0.4091, 0.5605]], "relaxed_in": "r²SCAN+U (U = 1 eV on Cr)", "starting_structure": "a calculated one from the Materials Project"}, "values": {"infrared_active_lines": 57, "strongest_line_cm-1": 530, "its_intensity_km_per_mol": 251, "total_intensity_km_per_mol": 2654, "highest_polar_longitudinal_frequency_cm-1": 625, "lines": [{"frequency_cm-1": 38, "symmetry": "Ag", "relative_intensity": null, "raman_active": true, "kinetic_energy": "F 47%, Ba 19%, Cr 17%"}, {"frequency_cm-1": 40, "symmetry": "Bg", "relative_intensity": null, "raman_active": true, "kinetic_energy": "F 49%, Ca 19%, Cr 17%"}, {"frequency_cm-1": 42, "symmetry": "Au (∥ b)", "relative_intensity": 1, "raman_active": false, "kinetic_energy": "Ba 67%, F 25%"}, {"frequency_cm-1": 42, "symmetry": "Bu (⊥ b)", "relative_intensity": 1, "raman_active": false, "kinetic_energy": "Ba 67%, F 25%"}, {"frequency_cm-1": 61, "symmetry": "Bg", "relative_intensity": null, "raman_active": true, "kinetic_energy": "Ba 48%, F 44%"}, {"frequency_cm-1": 70, "symmetry": "Ag", "relative_intensity": null, "raman_active": true, "kinetic_energy": "Ba 59%, F 35%"}, {"frequency_cm-1": 73, "symmetry": "Bu (⊥ b)", "relative_intensity": 4, "raman_active": false, "kinetic_energy": "F 56%, Ba 26%"}, {"frequency_cm-1": 74, "symmetry": "Ag", "relative_intensity": null, "raman_active": true, "kinetic_energy": "F 76%, Ba 22%", "motion": "turns CrF₆ groups"}, {"frequency_cm-1": 74, "symmetry": "Bg", "relative_intensity": null, "raman_active": true, "kinetic_energy": "F 61%, Ba 38%"}, {"frequency_cm-1": 74, "symmetry": "Au (∥ b)", "relative_intensity": 8, "raman_active": false, "kinetic_energy": "F 44%, Ba 36%"}, {"frequency_cm-1": 78, "symmetry": "Bu (⊥ b)", "relative_intensity": 5, "raman_active": false, "kinetic_energy": "F 82%, Ba 16%", "motion": "turns CrF₆ groups"}, {"frequency_cm-1": 79, "symmetry": "Au (∥ b)", "relative_intensity": 1, "raman_active": false, "kinetic_energy": "F 92%", "motion": "turns CrF₆ groups"}, {"frequency_cm-1": 81, "symmetry": "Ag", "relative_intensity": null, "raman_active": true, "kinetic_energy": "F 47%, Ba 38%"}, {"frequency_cm-1": 83, "symmetry": "Bg", "relative_intensity": null, "raman_active": true, "kinetic_energy": "F 53%, Ba 36%"}, {"frequency_cm-1": 88, "symmetry": "Bg", "relative_intensity": null, "raman_active": true, "kinetic_energy": "Ba 55%, F 28%"}, {"frequency_cm-1": 90, "symmetry": "Au (∥ b)", "relative_intensity": 0, "raman_active": false, "kinetic_energy": "Ba 64%, F 27%"}, {"frequency_cm-1": 97, "symmetry": "Ag", "relative_intensity": null, "raman_active": true, "kinetic_energy": "Ba 85%"}, {"frequency_cm-1": 109, "symmetry": "Bg", "relative_intensity": null, "raman_active": true, "kinetic_energy": "Ba 39%, F 37%, Cr 15%"}, {"frequency_cm-1": 112, "symmetry": "Bu (⊥ b)", "relative_intensity": 26, "raman_active": false, "kinetic_energy": "F 59%, Ba 30%"}, {"frequency_cm-1": 118, "symmetry": "Bu (⊥ b)", "relative_intensity": 25, "raman_active": false, "kinetic_energy": "F 46%, Ba 41%"}, {"frequency_cm-1": 120, "symmetry": "Bg", "relative_intensity": null, "raman_active": true, "kinetic_energy": "F 53%, Ba 37%"}, {"frequency_cm-1": 121, "symmetry": "Ag", "relative_intensity": null, "raman_active": true, "kinetic_energy": "F 50%, Ba 38%"}, {"frequency_cm-1": 121, "symmetry": "Au (∥ b)", "relative_intensity": 8, "raman_active": false, "kinetic_energy": "F 46%, Ba 36%"}, {"frequency_cm-1": 127, "symmetry": "Bg", "relative_intensity": null, "raman_active": true, "kinetic_energy": "F 75%", "motion": "turns CrF₆ groups"}, {"frequency_cm-1": 128, "symmetry": "Ag", "relative_intensity": null, "raman_active": true, "kinetic_energy": "F 81%", "motion": "turns CrF₆ groups"}, {"frequency_cm-1": 129, "symmetry": "Au (∥ b)", "relative_intensity": 15, "raman_active": false, "kinetic_energy": "F 81%", "motion": "turns CrF₆ groups"}, {"frequency_cm-1": 134, "symmetry": "Ag", "relative_intensity": null, "raman_active": true, "kinetic_energy": "F 73%"}, {"frequency_cm-1": 134, "symmetry": "Bu (⊥ b)", "relative_intensity": 15, "raman_active": false, "kinetic_energy": "F 68%, Ba 19%"}, {"frequency_cm-1": 136, "symmetry": "Bg", "relative_intensity": null, "raman_active": true, "kinetic_energy": "F 79%"}, {"frequency_cm-1": 143, "symmetry": "Au (∥ b)", "relative_intensity": 5, "raman_active": false, "kinetic_energy": "F 78%"}, {"frequency_cm-1": 146, "symmetry": "Bu (⊥ b)", "relative_intensity": 14, "raman_active": false, "kinetic_energy": "F 78%", "motion": "turns CrF₆ groups"}, {"frequency_cm-1": 148, "symmetry": "Bu (⊥ b)", "relative_intensity": 5, "raman_active": false, "kinetic_energy": "F 82%"}, {"frequency_cm-1": 151, "symmetry": "Ag", "relative_intensity": null, "raman_active": true, "kinetic_energy": "F 72%, Cr 19%", "motion": "shifts CrF₆ groups"}, {"frequency_cm-1": 151, "symmetry": "Bg", "relative_intensity": null, "raman_active": true, "kinetic_energy": "F 76%"}, {"frequency_cm-1": 155, "symmetry": "Au (∥ b)", "relative_intensity": 1, "raman_active": false, "kinetic_energy": "F 75%"}, {"frequency_cm-1": 168, "symmetry": "Bg", "relative_intensity": null, "raman_active": true, "kinetic_energy": "Ca 63%, F 34%"}, {"frequency_cm-1": 169, "symmetry": "Bu (⊥ b)", "relative_intensity": 2, "raman_active": false, "kinetic_energy": "Ca 62%, F 35%"}, {"frequency_cm-1": 170, "symmetry": "Ag", "relative_intensity": null, "raman_active": true, "kinetic_energy": "F 75%, Cr 22%"}, {"frequency_cm-1": 171, "symmetry": "Au (∥ b)", "relative_intensity": 0, "raman_active": false, "kinetic_energy": "F 72%, Cr 19%"}, {"frequency_cm-1": 182, "symmetry": "Bu (⊥ b)", "relative_intensity": 23, "raman_active": false, "kinetic_energy": "Ca 47%, F 47%"}, {"frequency_cm-1": 186, "symmetry": "Bg", "relative_intensity": null, "raman_active": true, "kinetic_energy": "F 49%, Ca 42%"}, {"frequency_cm-1": 187, "symmetry": "Au (∥ b)", "relative_intensity": 23, "raman_active": false, "kinetic_energy": "F 65%, Ca 31%"}, {"frequency_cm-1": 188, "symmetry": "Ag", "relative_intensity": null, "raman_active": true, "kinetic_energy": "F 65%, Ca 31%"}, {"frequency_cm-1": 215, "symmetry": "Bu (⊥ b)", "relative_intensity": 5, "raman_active": false, "kinetic_energy": "F 95%", "motion": "bends CrF₆ groups"}, {"frequency_cm-1": 217, "symmetry": "Au (∥ b)", "relative_intensity": 4, "raman_active": false, "kinetic_energy": "F 95%", "motion": "bends CrF₆ groups"}, {"frequency_cm-1": 220, "symmetry": "Bu (⊥ b)", "relative_intensity": 2, "raman_active": false, "kinetic_energy": "F 86%", "motion": "bends CrF₆ groups"}, {"frequency_cm-1": 220, "symmetry": "Bg", "relative_intensity": null, "raman_active": true, "kinetic_energy": "F 87%", "motion": "bends CrF₆ groups"}, {"frequency_cm-1": 223, "symmetry": "Au (∥ b)", "relative_intensity": 12, "raman_active": false, "kinetic_energy": "F 79%", "motion": "bends CrF₆ groups"}, {"frequency_cm-1": 223, "symmetry": "Ag", "relative_intensity": null, "raman_active": true, "kinetic_energy": "F 88%", "motion": "bends CrF₆ groups"}, {"frequency_cm-1": 225, "symmetry": "Bg", "relative_intensity": null, "raman_active": true, "kinetic_energy": "F 88%", "motion": "bends CrF₆ groups"}, {"frequency_cm-1": 225, "symmetry": "Bu (⊥ b)", "relative_intensity": 30, "raman_active": false, "kinetic_energy": "Ca 54%, F 41%"}, {"frequency_cm-1": 226, "symmetry": "Ag", "relative_intensity": null, "raman_active": true, "kinetic_energy": "F 94%", "motion": "bends CrF₆ groups"}, {"frequency_cm-1": 228, "symmetry": "Au (∥ b)", "relative_intensity": 10, "raman_active": false, "kinetic_energy": "F 92%", "motion": "bends CrF₆ groups"}, {"frequency_cm-1": 229, "symmetry": "Ag", "relative_intensity": null, "raman_active": true, "kinetic_energy": "F 90%", "motion": "bends CrF₆ groups"}, {"frequency_cm-1": 229, "symmetry": "Bg", "relative_intensity": null, "raman_active": true, "kinetic_energy": "F 83%, Ca 16%", "motion": "bends CrF₆ groups"}, {"frequency_cm-1": 231, "symmetry": "Bu (⊥ b)", "relative_intensity": 7, "raman_active": false, "kinetic_energy": "F 92%", "motion": "bends CrF₆ groups"}, {"frequency_cm-1": 233, "symmetry": "Bg", "relative_intensity": null, "raman_active": true, "kinetic_energy": "F 68%, Ca 23%"}, {"frequency_cm-1": 243, "symmetry": "Bu (⊥ b)", "relative_intensity": 44, "raman_active": false, "kinetic_energy": "Ca 64%, F 33%"}, {"frequency_cm-1": 247, "symmetry": "Ag", "relative_intensity": null, "raman_active": true, "kinetic_energy": "Ca 67%, F 28%"}, {"frequency_cm-1": 249, "symmetry": "Bg", "relative_intensity": null, "raman_active": true, "kinetic_energy": "Ca 66%, F 29%"}, {"frequency_cm-1": 249, "symmetry": "Au (∥ b)", "relative_intensity": 17, "raman_active": false, "kinetic_energy": "Ca 66%, F 24%"}, {"frequency_cm-1": 264, "symmetry": "Bu (⊥ b)", "relative_intensity": 0, "raman_active": false, "kinetic_energy": "F 88%", "motion": "bends CrF₆ groups"}, {"frequency_cm-1": 268, "symmetry": "Bg", "relative_intensity": null, "raman_active": true, "kinetic_energy": "F 91%", "motion": "bends CrF₆ groups"}, {"frequency_cm-1": 271, "symmetry": "Au (∥ b)", "relative_intensity": 0, "raman_active": false, "kinetic_energy": "F 89%", "motion": "bends CrF₆ groups"}, {"frequency_cm-1": 271, "symmetry": "Ag", "relative_intensity": null, "raman_active": true, "kinetic_energy": "F 88%", "motion": "bends CrF₆ groups"}, {"frequency_cm-1": 275, "symmetry": "Bu (⊥ b)", "relative_intensity": 4, "raman_active": false, "kinetic_energy": "F 91%", "motion": "bends CrF₆ groups"}, {"frequency_cm-1": 277, "symmetry": "Au (∥ b)", "relative_intensity": 3, "raman_active": false, "kinetic_energy": "F 89%", "motion": "bends CrF₆ groups"}, {"frequency_cm-1": 281, "symmetry": "Bg", "relative_intensity": null, "raman_active": true, "kinetic_energy": "F 95%", "motion": "bends CrF₆ groups"}, {"frequency_cm-1": 283, "symmetry": "Ag", "relative_intensity": null, "raman_active": true, "kinetic_energy": "F 94%", "motion": "bends CrF₆ groups"}, {"frequency_cm-1": 295, "symmetry": "Au (∥ b)", "relative_intensity": 0, "raman_active": false, "kinetic_energy": "F 86%", "motion": "bends CrF₆ groups"}, {"frequency_cm-1": 296, "symmetry": "Ag", "relative_intensity": null, "raman_active": true, "kinetic_energy": "F 83%", "motion": "bends CrF₆ groups"}, {"frequency_cm-1": 297, "symmetry": "Bu (⊥ b)", "relative_intensity": 5, "raman_active": false, "kinetic_energy": "F 79%", "motion": "bends CrF₆ groups"}, {"frequency_cm-1": 299, "symmetry": "Bg", "relative_intensity": null, "raman_active": true, "kinetic_energy": "F 81%", "motion": "bends CrF₆ groups"}, {"frequency_cm-1": 304, "symmetry": "Ag", "relative_intensity": null, "raman_active": true, "kinetic_energy": "F 89%", "motion": "bends CrF₆ groups"}, {"frequency_cm-1": 311, "symmetry": "Au (∥ b)", "relative_intensity": 0, "raman_active": false, "kinetic_energy": "F 91%", "motion": "bends CrF₆ groups"}, {"frequency_cm-1": 312, "symmetry": "Bu (⊥ b)", "relative_intensity": 19, "raman_active": false, "kinetic_energy": "F 90%", "motion": "bends CrF₆ groups"}, {"frequency_cm-1": 314, "symmetry": "Bg", "relative_intensity": null, "raman_active": true, "kinetic_energy": "F 88%", "motion": "bends CrF₆ groups"}, {"frequency_cm-1": 316, "symmetry": "Ag", "relative_intensity": null, "raman_active": true, "kinetic_energy": "F 86%", "motion": "bends CrF₆ groups"}, {"frequency_cm-1": 317, "symmetry": "Au (∥ b)", "relative_intensity": 33, "raman_active": false, "kinetic_energy": "F 82%", "motion": "bends CrF₆ groups"}, {"frequency_cm-1": 317, "symmetry": "Bu (⊥ b)", "relative_intensity": 42, "raman_active": false, "kinetic_energy": "F 79%, Cr 17%", "motion": "bends CrF₆ groups"}, {"frequency_cm-1": 317, "symmetry": "Bg", "relative_intensity": null, "raman_active": true, "kinetic_energy": "F 71%, Ca 16%", "motion": "bends CrF₆ groups"}, {"frequency_cm-1": 323, "symmetry": "Bu (⊥ b)", "relative_intensity": 24, "raman_active": false, "kinetic_energy": "F 70%, Cr 17%", "motion": "bends CrF₆ groups"}, {"frequency_cm-1": 326, "symmetry": "Ag", "relative_intensity": null, "raman_active": true, "kinetic_energy": "F 80%", "motion": "bends CrF₆ groups"}, {"frequency_cm-1": 328, "symmetry": "Bg", "relative_intensity": null, "raman_active": true, "kinetic_energy": "F 81%, Cr 16%", "motion": "bends CrF₆ groups"}, {"frequency_cm-1": 338, "symmetry": "Au (∥ b)", "relative_intensity": 1, "raman_active": false, "kinetic_energy": "F 89%", "motion": "bends CrF₆ groups"}, {"frequency_cm-1": 344, "symmetry": "Ag", "relative_intensity": null, "raman_active": true, "kinetic_energy": "F 88%"}, {"frequency_cm-1": 346, "symmetry": "Au (∥ b)", "relative_intensity": 13, "raman_active": false, "kinetic_energy": "F 85%"}, {"frequency_cm-1": 348, "symmetry": "Bg", "relative_intensity": null, "raman_active": true, "kinetic_energy": "F 82%, Ca 18%"}, {"frequency_cm-1": 349, "symmetry": "Bu (⊥ b)", "relative_intensity": 23, "raman_active": false, "kinetic_energy": "F 82%, Ca 17%"}, {"frequency_cm-1": 381, "symmetry": "Bu (⊥ b)", "relative_intensity": 62, "raman_active": false, "kinetic_energy": "F 65%, Ca 34%"}, {"frequency_cm-1": 382, "symmetry": "Ag", "relative_intensity": null, "raman_active": true, "kinetic_energy": "F 93%"}, {"frequency_cm-1": 382, "symmetry": "Au (∥ b)", "relative_intensity": 13, "raman_active": false, "kinetic_energy": "F 93%"}, {"frequency_cm-1": 406, "symmetry": "Bg", "relative_intensity": null, "raman_active": true, "kinetic_energy": "F 58%, Ca 39%"}, {"frequency_cm-1": 428, "symmetry": "Au (∥ b)", "relative_intensity": 3, "raman_active": false, "kinetic_energy": "F 95%", "motion": "stretches Cr–F antisymmetrically"}, {"frequency_cm-1": 432, "symmetry": "Ag", "relative_intensity": null, "raman_active": true, "kinetic_energy": "F 91%", "motion": "stretches Cr–F antisymmetrically"}, {"frequency_cm-1": 433, "symmetry": "Bu (⊥ b)", "relative_intensity": 5, "raman_active": false, "kinetic_energy": "F 95%", "motion": "stretches Cr–F antisymmetrically"}, {"frequency_cm-1": 439, "symmetry": "Bg", "relative_intensity": null, "raman_active": true, "kinetic_energy": "F 92%", "motion": "stretches Cr–F antisymmetrically"}, {"frequency_cm-1": 450, "symmetry": "Bg", "relative_intensity": null, "raman_active": true, "kinetic_energy": "F 99%", "motion": "stretches Cr–F antisymmetrically"}, {"frequency_cm-1": 452, "symmetry": "Ag", "relative_intensity": null, "raman_active": true, "kinetic_energy": "F 99%", "motion": "stretches Cr–F antisymmetrically"}, {"frequency_cm-1": 457, "symmetry": "Bu (⊥ b)", "relative_intensity": 0, "raman_active": false, "kinetic_energy": "F 100%", "motion": "stretches Cr–F antisymmetrically"}, {"frequency_cm-1": 459, "symmetry": "Au (∥ b)", "relative_intensity": 0, "raman_active": false, "kinetic_energy": "F 100%", "motion": "stretches Cr–F antisymmetrically"}, {"frequency_cm-1": 515, "symmetry": "Bu (⊥ b)", "relative_intensity": 70, "raman_active": false, "kinetic_energy": "F 57%, Cr 42%", "motion": "stretches Cr–F antisymmetrically"}, {"frequency_cm-1": 517, "symmetry": "Au (∥ b)", "relative_intensity": 40, "raman_active": false, "kinetic_energy": "F 65%, Cr 35%", "motion": "stretches Cr–F antisymmetrically"}, {"frequency_cm-1": 522, "symmetry": "Bu (⊥ b)", "relative_intensity": 94, "raman_active": false, "kinetic_energy": "F 78%, Cr 22%", "motion": "stretches Cr–F"}, {"frequency_cm-1": 523, "symmetry": "Ag", "relative_intensity": null, "raman_active": true, "kinetic_energy": "F 61%, Cr 39%", "motion": "stretches Cr–F antisymmetrically"}, {"frequency_cm-1": 524, "symmetry": "Bg", "relative_intensity": null, "raman_active": true, "kinetic_energy": "F 58%, Cr 41%", "motion": "stretches Cr–F antisymmetrically"}, {"frequency_cm-1": 527, "symmetry": "Bg", "relative_intensity": null, "raman_active": true, "kinetic_energy": "F 73%, Cr 26%", "motion": "stretches Cr–F"}, {"frequency_cm-1": 527, "symmetry": "Ag", "relative_intensity": null, "raman_active": true, "kinetic_energy": "F 72%, Cr 28%", "motion": "stretches Cr–F"}, {"frequency_cm-1": 530, "symmetry": "Au (∥ b)", "relative_intensity": 100, "raman_active": false, "kinetic_energy": "F 56%, Cr 43%", "motion": "stretches Cr–F antisymmetrically"}, {"frequency_cm-1": 531, "symmetry": "Bu (⊥ b)", "relative_intensity": 86, "raman_active": false, "kinetic_energy": "F 57%, Cr 43%", "motion": "stretches Cr–F antisymmetrically"}, {"frequency_cm-1": 547, "symmetry": "Au (∥ b)", "relative_intensity": 18, "raman_active": false, "kinetic_energy": "F 90%", "motion": "stretches Cr–F"}, {"frequency_cm-1": 554, "symmetry": "Ag", "relative_intensity": null, "raman_active": true, "kinetic_energy": "F 79%, Cr 21%", "motion": "stretches Cr–F"}, {"frequency_cm-1": 560, "symmetry": "Bg", "relative_intensity": null, "raman_active": true, "kinetic_energy": "F 78%, Cr 19%", "motion": "stretches Cr–F"}, {"frequency_cm-1": 571, "symmetry": "Bu (⊥ b)", "relative_intensity": 73, "raman_active": false, "kinetic_energy": "F 74%, Cr 25%", "motion": "stretches Cr–F"}, {"frequency_cm-1": 612, "symmetry": "Au (∥ b)", "relative_intensity": 5, "raman_active": false, "kinetic_energy": "F 57%, Cr 42%", "motion": "stretches Cr–F antisymmetrically"}, {"frequency_cm-1": 618, "symmetry": "Ag", "relative_intensity": null, "raman_active": true, "kinetic_energy": "F 62%, Cr 38%", "motion": "stretches Cr–F antisymmetrically"}, {"frequency_cm-1": 619, "symmetry": "Bg", "relative_intensity": null, "raman_active": true, "kinetic_energy": "F 61%, Cr 37%", "motion": "stretches Cr–F antisymmetrically"}]}, "ground_state": {"method": "r²SCAN+U", "program": "dft", "energy_above_hull_meV_per_atom": 2, "magnetic_order": "ferromagnetic", "kind_of_order_is_decided_in_this_method": false}, "notes_on_the_results": {"notes": ["The second strongest line, at 522 cm⁻¹, is 94% as strong as the strongest, so a small error could make them change places.", "The Born charges, as means over directions and each element's atoms, are 2.68 for Ba, 2.44 for Ca, 2.94 for Cr and −1.15 for F. A line's dipole needn't follow from the mean Born charges, since their principal values run from −1.84 to −0.62 for F.", "The remaining notes are on the crystal's structure and ground state.", "The magnetic order is undecided, since the lowest states are too close to rank with confidence.", "The gap depends on the order: in r²SCAN+U and on the same k-points, another state, with opposed spins and no net moment, has a gap that is 0.07 eV wider."]}, "run_times": {"this_property": ["r²SCAN+U finite-difference Γ-point phonons with their ground state (40 atoms, 18 k-points, spin-polarised): 51 min on 16 vCPUs (AMD EPYC).", "r²SCAN+U single point with Berry-phase polarisation, 61 runs (40 atoms, 50 k-points, spin-polarised): 3.0 to 8.6 min each on 16 vCPUs (AMD EPYC), summing to 6.0 h.", "HSE06 single point (40 atoms, 9 k-points, spin-polarised): 76 s on 16 vCPUs (AMD EPYC).", "HSE06 DFPT permittivity and Born charges with their ground state (40 atoms, 9 k-points, spin-polarised): 21 min on 32 vCPUs (AMD EPYC).", "Together these used 120 vCPU-hours."]}}